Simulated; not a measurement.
{"material": "amorphous SiO₂/largely crystalline HfO₂ with an oxide layer of Po", "family": "dipole layers between amorphous silica and largely crystalline hafnia", "design": {"dopant": "Po", "codopant": null, "share": 50}, "added_cations_1e14_per_cm2": {"Po": 7.26}, "method": "Learned potentials made this structure. NEP89 quenched the two films, and PET-MAD relaxed them, and then, with every mass set to 25 u, melted the middle of the stack at 5000 K, held it at 3200 K for 4.5 ps, cooled it to 1400 K in 9 ps and then to 100 K, and relaxed it. r²SCAN at 500 eV (PAW, Γ point, dipole correction) then relaxed it for up to 12 steps, towards 0.12 eV/Å. Atoms tagged 0 stayed where the potentials put them, and those tagged 2 moved as one body. The undoped stacks' and crystalline oxides' values were calculated beforehand in the DFT code, with the same PAW files. A threshold shift is the vacuum step of a blank, which is the same stack with a layer of HfO₂, less this stack's.", "check_against_measurements": "This method missed its check: for six elements, differences between mean shifts were 0.32 V off, where 0.25 was allowed and predicting no change gives 0.44. That supports a large change's direction, and not its size. The other quantities are unchecked. No measured shift was compared for Po.", "limits": "There is no silicon channel, gate metal or fixed charge, and the layer was put at the interface by hand. The potentials have no explicit long-range electrostatics. PET-MAD's energies favour large dipoles more than r²SCAN's do, so it probably exaggerates differences between layers. The slab's free faces can set its gap. The melt's height is fixed by an assumed volume for each oxide, which the added thickness mostly repeats.", "note": "This is one small glass. Its step scatters from glass to glass by 0.6 to 1.2 V, depending on the layer, so only the mean of many is a prediction. A state's shares are as the DFT code divides it among the atoms, and another division would give other shares.", "zero_of_the_shifts": "The blank only adds HfO₂ to HfO₂, which should shift nothing, yet its vacuum step lies 0.26 ± 0.05 V from that of the stack with no layer, for an unknown cause. So the zero of these shifts is unsure by about that much, and those from the blank were mostly more negative than the measured ones.", "threshold_shift_of_all_cells_V": {"mean": -0.785, "standard_error": 0.059, "cells": 126, "mean_from_the_stack_with_no_layer": -0.517}, "r2SCAN": {"vacuum_step_hafnia_less_silica_eV": -0.918, "slab_gap_eV": 3.111, "highest_filled_state_shares": {"O": 0.84, "Si": 0.0, "Hf": 0.04, "Po": 0.12}, "lowest_empty_state_shares": {"O": 0.45, "Si": 0.02, "Hf": 0.0, "Po": 0.53}, "threshold_shift_V": -0.543, "largest_force_left_eV_per_angstrom": 0.178, "dopants": {"Po": {"effective_coordination_number": 4.46, "oxygen_bond_angstrom": 2.133, "share_of_its_oxygens_on_Si": 0.33, "share_of_its_oxygens_on_Hf": 0.57}}, "Si_O_Si_bridges": 41, "oxygens_on_one_Si": 14, "O_O_bonds": 0}, "structure_from_the_learned_potentials": {"cell_angstrom": [10.5, 10.5, 30.0], "elements": "O Si O O O O O O O O O O O Si Si Si O O Si Si O O O O Si Si O Si Si O Si O Si O O O O Si O Si Si O O O Si O O O O O Si O O O O O O O Si O Si O Si O O Si Si Si Si O O O Hf O O Hf Hf O O O O O O O O O O O O Hf O O O Hf O Hf O O O O O O Hf O Hf O O Hf Hf Hf O O Hf O O O Hf Hf O O O O Hf O Hf Hf O Hf O Hf O Hf O O Hf Hf O O O Hf O O O Hf O Po O O O O O O O O Po Po O Po O Po O O Po O O Po O Po", "tags": "011001110001000011001101111100011001001110000010100101100001111000110011111211222221112122211112112122211122112122221122112121221122211222111212111111111111111111111111", "positions_angstrom": [[9.02, 7.674, 6.29], [8.605, 4.642, 13.445], [3.14, 7.521, 10.921], [6.569, 7.898, 8.9], [5.704, 0.952, 7.942], [8.666, 0.634, 15.937], [7.936, 0.373, 13.418], [2.921, 4.776, 9.978], [7.184, 9.766, 6.352], [5.627, 4.313, 5.724], [6.888, 3.154, 7.608], [2.465, 1.965, 9.631], [9.786, 10.264, 6.25], [10.114, 6.482, 6.628], [3.222, 9.884, 6.57], [6.782, 3.162, 5.98], [10.065, 5.11, 12.842], [8.499, 5.152, 14.979], [4.653, 4.762, 6.99], [9.652, 3.538, 6.264], [5.706, 5.947, 10.6], [0.956, 6.144, 10.873], [3.261, 10.345, 8.122], [5.73, 2.564, 10.002], [6.052, 5.388, 12.073], [2.376, 6.358, 10.064], [8.432, 3.047, 13.334], [0.235, 4.786, 11.42], [9.175, 4.836, 8.886], [6.327, 1.685, 5.49], [5.993, 0.391, 6.418], [7.292, 10.131, 10.404], [2.658, 8.942, 11.622], [0.166, 2.249, 6.123], [3.303, 5.57, 6.565], [9.3, 8.544, 14.424], [5.41, 5.811, 7.956], [2.508, 6.942, 6.982], [7.766, 3.343, 16.703], [5.221, 2.498, 11.536], [7.805, 8.766, 9.646], [2.224, 7.022, 8.575], [3.272, 8.268, 6.49], [9.987, 6.098, 8.22], [8.67, 9.215, 6.78], [1.891, 0.118, 5.949], [8.592, 7.858, 10.71], [4.352, 3.371, 7.826], [3.796, 9.818, 12.37], [10.084, 5.055, 5.818], [0.534, 0.724, 6.652], [9.654, 4.317, 10.324], [1.067, 7.062, 6.271], [1.446, 0.527, 18.59], [0.827, 10.137, 16.138], [8.748, 9.251, 8.402], [8.274, 3.358, 5.409], [9.363, 3.619, 7.848], [5.638, 2.512, 8.415], [3.654, 2.794, 11.699], [5.191, 10.23, 13.109], [5.899, 3.77, 12.237], [2.562, 3.263, 10.601], [4.597, 10.316, 5.85], [0.81, 0.624, 8.282], [6.348, 6.304, 9.155], [1.676, 0.738, 16.967], [7.307, 4.767, 16.062], [2.168, 0.381, 9.172], [7.698, 5.417, 9.15], [4.327, 6.313, 15.636], [1.247, 3.531, 11.51], [0.047, 7.673, 18.958], [6.933, 0.998, 20.134], [7.231, 8.951, 20.889], [1.944, 0.732, 24.159], [1.965, 10.136, 20.408], [2.327, 6.189, 17.558], [3.693, 7.13, 24.59], [3.692, 9.938, 24.531], [7.191, 9.939, 24.539], [7.194, 1.881, 24.589], [3.693, 4.688, 24.536], [1.952, 8.456, 19.234], [5.764, 6.561, 19.379], [3.836, 8.684, 20.939], [8.933, 4.735, 22.583], [3.666, 0.64, 20.297], [8.942, 7.456, 22.775], [8.942, 0.734, 24.161], [5.442, 9.983, 22.577], [7.166, 3.927, 20.939], [3.218, 3.595, 16.314], [5.432, 10.242, 20.493], [10.384, 8.792, 20.74], [1.943, 5.982, 24.163], [3.779, 8.366, 17.285], [3.5, 5.903, 20.128], [8.932, 9.983, 22.577], [9.022, 1.077, 18.793], [7.191, 4.69, 24.544], [5.442, 4.734, 22.582], [5.444, 0.733, 24.163], [6.234, 1.081, 17.115], [5.315, 4.667, 20.303], [5.488, 9.169, 18.747], [3.693, 1.878, 24.589], [0.194, 3.319, 23.063], [9.537, 9.34, 16.228], [2.026, 4.632, 20.477], [1.941, 4.73, 22.581], [0.843, 2.154, 16.892], [3.695, 8.568, 23.06], [1.944, 2.204, 22.772], [5.443, 7.455, 22.778], [1.94, 9.979, 22.576], [3.868, 7.633, 19.203], [0.174, 2.124, 19.196], [0.191, 9.938, 24.529], [0.194, 7.13, 24.589], [0.576, 5.988, 19.939], [6.18, 8.938, 12.988], [0.194, 8.567, 23.059], [0.227, 0.812, 20.73], [7.193, 3.324, 23.066], [8.829, 10.179, 20.322], [7.194, 7.132, 24.592], [3.694, 3.319, 23.063], [0.23, 3.485, 20.925], [7.227, 2.254, 18.456], [0.195, 1.879, 24.588], [8.942, 5.985, 24.166], [5.445, 2.206, 22.777], [3.234, 0.58, 16.63], [7.076, 7.649, 18.252], [5.444, 5.984, 24.167], [8.943, 2.207, 22.775], [0.192, 4.689, 24.534], [8.826, 9.022, 18.414], [4.935, 10.043, 16.585], [3.719, 3.539, 20.978], [1.943, 7.453, 22.773], [1.722, 3.603, 18.785], [7.193, 8.573, 23.063], [5.01, 6.101, 13.089], [9.919, 8.226, 12.474], [5.658, 1.08, 12.17], [1.993, 5.506, 14.87], [5.342, 0.43, 14.61], [9.962, 10.164, 11.753], [6.008, 4.309, 15.172], [8.679, 6.637, 19.02], [4.373, 8.728, 14.892], [9.08, 3.541, 18.856], [6.026, 7.57, 14.603], [7.281, 1.703, 15.001], [6.704, 8.715, 16.417], [3.965, 4.573, 14.615], [0.122, 7.719, 16.955], [2.481, 7.465, 15.909], [7.061, 6.098, 16.921], [5.752, 3.528, 18.805], [8.392, 0.937, 11.596], [7.582, 5.607, 12.572], [2.069, 9.896, 10.424], [1.413, 4.327, 16.808], [1.495, 8.595, 12.698], [9.013, 4.96, 20.31]]}, "structure_after_r2SCAN": {"cell_angstrom": [10.5, 10.5, 30.0], "elements": "O Si O O O O O O O O O O O Si Si Si O O Si Si O O O O Si Si O Si Si O Si O Si O O O O Si O Si Si O O O Si O O O O O Si O O O O O O O Si O Si O Si O O Si Si Si Si O O O Hf O O Hf Hf O O O O O O O O O O O O Hf O O O Hf O Hf O O O O O O Hf O Hf O O Hf Hf Hf O O Hf O O O Hf Hf O O O O Hf O Hf Hf O Hf O Hf O Hf O O Hf Hf O O O Hf O O O Hf O Po O O O O O O O O Po Po O Po O Po O O Po O O Po O Po", "tags": "011001110001000011001101111100011001001110000010100101100001111000110011111211222221112122211112112122211122112122221122112121221122211222111212111111111111111111111111", "positions_angstrom": [[9.02, 7.674, 6.29], [8.61, 4.686, 13.42], [3.142, 7.508, 10.925], [6.569, 7.898, 8.9], [5.704, 0.952, 7.942], [8.671, 0.681, 15.838], [7.932, 0.429, 13.36], [2.918, 4.775, 9.965], [7.184, 9.766, 6.352], [5.627, 4.313, 5.724], [6.888, 3.154, 7.608], [2.476, 1.956, 9.643], [9.786, 10.264, 6.25], [10.114, 6.482, 6.628], [3.222, 9.884, 6.57], [6.782, 3.162, 5.98], [10.067, 5.157, 12.816], [8.5, 5.232, 14.943], [4.653, 4.762, 6.99], [9.652, 3.538, 6.264], [5.694, 5.926, 10.579], [0.95, 6.146, 10.842], [3.261, 10.345, 8.122], [5.738, 2.565, 9.999], [6.048, 5.384, 12.053], [2.38, 6.357, 10.056], [8.445, 3.097, 13.335], [0.237, 4.795, 11.405], [9.175, 4.836, 8.886], [6.327, 1.685, 5.49], [5.993, 0.391, 6.418], [7.276, 10.154, 10.367], [2.646, 8.938, 11.602], [0.166, 2.249, 6.123], [3.303, 5.57, 6.565], [9.262, 8.565, 14.347], [5.41, 5.811, 7.956], [2.508, 6.942, 6.982], [7.724, 3.376, 16.593], [5.218, 2.491, 11.532], [7.792, 8.777, 9.636], [2.224, 7.022, 8.575], [3.272, 8.268, 6.49], [9.987, 6.098, 8.22], [8.67, 9.215, 6.78], [1.891, 0.118, 5.949], [8.576, 7.878, 10.708], [4.352, 3.371, 7.826], [3.792, 9.823, 12.308], [10.084, 5.055, 5.818], [0.534, 0.724, 6.652], [9.654, 4.305, 10.319], [1.067, 7.062, 6.271], [1.395, 0.688, 18.434], [0.811, 10.176, 16.053], [8.748, 9.251, 8.402], [8.274, 3.358, 5.409], [9.363, 3.619, 7.848], [5.638, 2.512, 8.415], [3.656, 2.826, 11.698], [5.158, 10.203, 13.13], [5.91, 3.764, 12.229], [2.563, 3.267, 10.598], [4.597, 10.316, 5.85], [0.81, 0.624, 8.282], [6.348, 6.304, 9.155], [1.646, 0.849, 16.809], [7.282, 4.823, 15.992], [2.168, 0.381, 9.172], [7.698, 5.417, 9.15], [4.274, 6.465, 15.52], [1.246, 3.539, 11.506], [-0.015, 7.704, 18.841], [6.833, 1.048, 20.015], [7.146, 8.973, 20.67], [1.845, 0.769, 23.984], [1.905, 10.22, 20.245], [2.336, 6.293, 17.474], [3.594, 7.168, 24.416], [3.594, 9.975, 24.357], [7.093, 9.977, 24.364], [7.096, 1.918, 24.415], [3.594, 4.726, 24.362], [1.846, 8.568, 19.063], [5.644, 6.629, 19.205], [3.736, 8.732, 20.743], [8.834, 4.772, 22.408], [3.595, 0.714, 20.142], [8.843, 7.494, 22.6], [8.843, 0.772, 23.987], [5.343, 10.02, 22.403], [7.079, 3.97, 20.736], [3.264, 3.76, 16.323], [5.332, 10.273, 20.331], [10.284, 8.819, 20.591], [1.844, 6.02, 23.989], [3.627, 8.511, 17.1], [3.397, 5.97, 19.984], [8.833, 10.021, 22.402], [8.925, 1.136, 18.67], [7.092, 4.728, 24.37], [5.343, 4.772, 22.407], [5.345, 0.771, 23.988], [6.213, 1.146, 17.02], [5.207, 4.737, 20.14], [5.392, 9.226, 18.567], [3.594, 1.916, 24.414], [0.095, 3.357, 22.888], [9.494, 9.406, 16.137], [1.948, 4.683, 20.329], [1.842, 4.768, 22.406], [0.838, 2.262, 16.586], [3.596, 8.606, 22.886], [1.845, 2.241, 22.597], [5.344, 7.493, 22.603], [1.842, 10.017, 22.401], [3.745, 7.674, 18.988], [0.058, 2.193, 19.083], [0.092, 9.976, 24.354], [0.095, 7.168, 24.414], [0.487, 6.024, 19.792], [6.23, 8.978, 12.944], [0.095, 8.605, 22.884], [0.133, 0.854, 20.582], [7.094, 3.362, 22.891], [8.746, 10.225, 20.177], [7.096, 7.17, 24.417], [3.595, 3.357, 22.888], [0.137, 3.537, 20.772], [7.132, 2.351, 18.387], [0.096, 1.917, 24.413], [8.843, 6.022, 23.992], [5.347, 2.244, 22.602], [3.209, 0.712, 16.484], [7.005, 7.717, 18.166], [5.345, 6.021, 23.992], [8.844, 2.245, 22.6], [0.093, 4.726, 24.36], [8.826, 9.08, 18.226], [4.881, 10.132, 16.473], [3.631, 3.59, 20.799], [1.844, 7.491, 22.599], [1.623, 3.636, 18.646], [7.094, 8.61, 22.888], [5.004, 6.13, 13.03], [9.902, 8.256, 12.42], [5.623, 1.07, 12.145], [1.941, 5.562, 14.796], [5.366, 0.547, 14.56], [9.954, 10.192, 11.708], [5.995, 4.392, 15.078], [8.588, 6.727, 18.959], [4.41, 8.893, 14.704], [9.005, 3.627, 18.71], [5.992, 7.624, 14.54], [7.279, 1.766, 14.945], [6.675, 8.755, 16.301], [3.947, 4.688, 14.589], [0.158, 7.727, 16.798], [2.288, 7.54, 15.822], [7.028, 6.142, 16.859], [5.636, 3.629, 18.616], [8.373, 0.927, 11.542], [7.579, 5.629, 12.534], [2.037, 9.87, 10.396], [1.394, 4.37, 16.704], [1.479, 8.6, 12.671], [8.926, 5.009, 20.196]]}, "run_times": ["melt and quench of 2 cells with the learned potential PET-MAD, 64 runs (168 atoms): 2,073 to 5,626 s each on 4 vCPUs (AMD EPYC, Intel Xeon).", "r²SCAN relaxation, 128 runs (168 atoms): 518 to 2,267 s each on 16 vCPUs (AMD EPYC, Intel Xeon).", "HSE06 single point, 4 runs (168 atoms): 678 to 897 s each on 16 vCPUs (AMD EPYC)."]}